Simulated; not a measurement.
{"formula": "Ta3Cu", "space_group": "Cmmm", "property": "relaxed structure and formation energy", "method": {"name": "r²SCAN", "program": "dft", "known_error": "On alloys and other crystals with few anions or none in our tests, it missed measured formation enthalpies by 0.05 eV per atom and volumes by 1.5% on average. Its competing phases and elements may have used any of our builds. Put on one zero, their energies agreed within 0.13 meV per atom in nine of ten, but about one magnetic run in fifty ended in another state."}, "notes": ["A learned potential took the relaxation's first steps, and DFT finished it. No distortion of lower symmetry was looked for, except any that an order of spins or orbitals brings, so the crystal may be unstable against one.", "The values with spin–orbit coupling rest on a further run, with no atom moved. All the others leave it out.", "The hull is built from a list of measured and predicted phases of these elements, in the same method. Most of those were relaxed by a learned potential and then loosely by DFT, which in a few left the potential's cell as it was.", "In our tests the cohesive energies of 22 transition metals missed by 0.4 eV per atom on average, and a compound carries its elements' errors in proportion.", "The states at the Fermi level are averaged over about 0.1 eV.", "A label such as Ta1 counts that element's sites, in the structure's order.", "The formation energy is relative to bcc Ta and fcc Cu."], "structure": {"cell": {"a": 3.481, "b": 4.321, "c": 8.769}, "sites": [["Ta", "2a", 0, 0, 0], ["Ta", "4l", 0, 0.5, 0.2681], ["Cu", "2d", 0, 0, 0.5]], "relaxed_in": "r²SCAN", "before_relaxation": {"source": "a calculated one from the Alexandria database", "space_group": "Cmmm", "cell": {"a": 3.48, "b": 4.364, "c": 8.869}, "sites": [["Ta", "2a", 0, 0, 0], ["Ta", "4l", 0, 0.5, 0.2657], ["Cu", "2d", 0, 0, 0.5]]}}, "values": {"formation_energy_eV_per_atom": 0.067, "energy_above_hull_meV_per_atom": 75, "cohesive_energy_eV_per_atom": 6.87, "band_gap_eV": 0.0, "states_at_fermi_level_per_eV_per_atom": 0.84, "unenhanced_sommerfeld_coefficient_mJ_per_K2_per_mol_of_atoms": 1.98, "density_g_per_cm3": 15.27, "volume_Å3_per_atom": 16.49, "magnetic_order": "none", "formation_energy_with_spin_orbit_eV_per_atom": 0.068, "band_gap_with_spin_orbit_eV": 0.0, "states_at_fermi_level_with_spin_orbit_per_eV_per_atom": 0.86, "dimensions_of_bonding": 3, "is_polar": false, "nearest_neighbours_Å": {"Ta–Cu": 2.68, "Ta–Ta": 2.77}, "neighbours": {"Ta1": "14 Ta at 2.77 to 3.48 Å", "Ta2": "4 Cu (2 at 2.68 and 2 at 2.97 Å) and 10 Ta at 2.77 to 3.48 Å", "Cu": "8 Ta (4 at 2.68 and 4 at 2.97 Å) and 4 Cu at 2.77 Å [cuboctahedron]"}, "lowest_mixture_of_other_formulas": [{"formula": "Ta", "space_group": "P-42_1m", "share_of_atoms": 0.75, "formation_energy_eV_per_atom": -0.01, "lies_below_the_elements_reference": true, "structure_is_from": "the Materials Project"}, {"formula": "Cu", "share_of_atoms": 0.25}], "energy_above_that_mixture_meV_per_atom": 75}, "notes_on_the_results": {"notes": ["Another structure of this formula, one built by analogy with a form of Ta₃Au, in space group Pm-3n, lies 46 meV per atom above the crystal.", "No lower state came from starting with parallel or opposed spins."]}, "run_times": {"relaxation_and_ground_state": ["The learned potential PET-MAD, first guess at the structure, which DFT may not use (4 atoms): 13 s on 4 vCPUs (AMD EPYC).", "r²SCAN single point, 13 runs: from 4 s (4 atoms, 484 k-points, light settings) to 11 s (8 atoms, 288 k-points, spin-polarised, light settings) on 4 vCPUs (AMD EPYC), summing to 92 s.", "r²SCAN relaxation (4 atoms, 576 k-points, 7 steps): 13 s on 4 vCPUs (AMD EPYC).", "r²SCAN relaxation (4 atoms, 3,200 k-points, 6 steps): 13 s on 16 vCPUs (AMD EPYC).", "r²SCAN single point with band energies (4 atoms, 726 k-points, bands at 553 k-points): 9 s on 4 vCPUs (AMD EPYC).", "r²SCAN single point with density of states (4 atoms, 3,087 k-points): 10 s on 16 vCPUs (AMD EPYC).", "r²SCAN+SOC single point with density of states (4 atoms, 3,087 k-points): 27 s on 16 vCPUs (AMD EPYC).", "Together these used 22 vCPU-minutes."]}}